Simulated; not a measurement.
{"pair": "Cs–Os", "atomic_numbers": [55, 76], "series": ["Short-range repulsion between Cs and another atom", "Short-range repulsion between Os and another atom"], "about": "The energy of two neutral atoms as they're pushed together, over that of the separate atoms in the same method. It sets how an ion scatters and slows in plasma etching, sputtering and implantation. Each value is that of the lowest electronic state found with the nuclei at rest. A real collision can be too fast to stay in that state, and can eject electrons, and in a solid the neighbours change the last few eV.", "method": "All-electron calculations in PySCF, spin-unrestricted, with scalar relativity (spin-free X2C), Gaussian nuclei, density fitting and no spin–orbit coupling. The basis is Dyall's uncontracted all-electron triple-zeta one, to which we added even-tempered diffuse functions, and d and f functions in its gaps. It has no counterpoise correction. Of the functionals, r²SCAN is the main one, and only ωB97M-V has a term for dispersion.", "search": "At each distance r²SCAN searched the spins and the numbers of filled σ, π, δ and φ orbitals, in the like double-zeta basis, with real orbitals and the symmetry C2v. It moved one electron at a time, tried the neighbouring distances' configurations and orbitals, and tried opposite spins on the two atoms. The other methods ranked up to twelve of its configurations within 2 eV of its lowest, in that basis. Its own lowest few and each of theirs were then run in the triple-zeta basis, where each method gives its lowest. They all start from r²SCAN's orbitals, so they can miss a state that it puts higher or lacks, as where Hartree–Fock would part the two spins further, or slide into another of the same symmetry. No solution's stability was tested, so one may be a saddle point, and too high. For each free atom, up to eight within 2 eV were run in every method. A d-block atom was also run from every high-spin filling of its s and d orbitals, and of their hybrids. Under about 100 eV, Hartree–Fock then made a like search of its own for the pair, and gives the lower of its two results. MP2 and CCSD(T) weren't run on that search's states.", "correlated_methods": "CCSD(T) is unrestricted MP2 in the triple-zeta basis, plus the difference between CCSD(T) and MP2 in the double-zeta one, without its highest empty orbitals. For the pair it's the lowest over the configurations that are lowest in r²SCAN, ωB97M-V or MP2. A run with an amplitude over 0.6 has broken down, and isn't counted, for the pair or for an atom. CCSD(T) also needs the same Hartree–Fock determinant in both bases. So under 100 eV it isn't given where a jump in the difference between their MP2 correlation energies suggests otherwise, as at about 0.2% of points. MP2 and CCSD(T) correlate the outer 17 of the 131 electrons, and are given only at distances where a gap still lies between those and the rest. In MP2 tests of four heavy pairs that freeze shallow shells, that raised the repulsion by up to 4% at 20 to 110 eV, and by up to 16% at a few eV.", "formulas": "ZBL, Kr–C and Molière aren't calculations of this pair. They're the general screened Coulomb formulas that simulators of sputtering and implantation use, with the last two on Firsov's screening length, as in SDTrimSP's manual (Mutzke et al., report IPP 2019-02).", "numerical_checks": "A sample of 89 pairs was searched again, about twice as widely. Atoms with open d shells are the hardest to search, and there is one such atom in 39 of those pairs, and two in 14. Of the sample's 1845 distances, the second search was over 0.05 eV lower at 5 (at worst by 0.08 eV, for Mg–La at 2.2 Å, or 4% of its energy of 2.11 eV), and the first at 4 (at worst by 0.12 eV, for Br–Zr at 2 Å, or 7.1% of its energy of -1.67 eV). At 24 test geometries of 12 pairs, a much finer grid, exact integrals on the same density, and dropping fewer nearly dependent functions each moved r²SCAN's repulsion by at most 0.004 eV, and at most 0.7%.", "lab_check": "This sort of pair hasn't been checked against measurements, which we have only for pairs of noble gases. Pairs of noble gases missed our check against 26 curves of 14 pairs, which were fitted to the scattering of fast beams between 1954 and 1974, and mostly come from one review (Leonas, Sov. Phys. Usp. 15, 266 (1973)). At the middles of those curves, from 0.4 to 78 eV, r²SCAN's closest approach is off by a mean 5.4% (the mark was 5%, the signed mean is +3.7% and the worst 13%), CCSD(T)'s by 5.4% and the ZBL formula's by 9.7%. In its changes between pairs, of a mean 0.61 Å, r²SCAN is off by 21% (the mark was a third), with the right sign in 219 of the 222 over 0.1 Å.", "doubts": ["All the methods lack spin–orbit coupling, which is strong in Os. In rough tests of six pairs with W, Pt, Pb or Bi (smeared r²SCAN without spin, in the double-zeta basis), it raised the repulsion by 8 to 48% at 2 to 5 eV, and moved it by up to 5% near 35 eV, and by at most 0.6% over 200 eV. So the last few eV are probably too low, and the free atom's spin needn't be the real one's.", "Some of these results are doubtful; see the notes after them."], "free_atoms_in_r²SCAN": {"Cs": {"spin": 1, "highest_filled_level_eV": -2.32}, "Os": {"spin": 4, "highest_filled_level_eV": -5.02}}, "energies_eV": [{"distance_Å": 0.4, "r²SCAN": 8794.0, "LDA": 8772.2, "PBE0": 8788.8, "ωB97M-V": 8793.6, "Hartree–Fock": 8804.2, "ZBL": 9873.4, "Kr–C": 8529.6, "Molière": 10382.5}, {"distance_Å": 0.45, "r²SCAN": 6108.9, "LDA": 6091.1, "PBE0": 6105.6, "ωB97M-V": 6109.6, "Hartree–Fock": 6120.1, "MP2": 6115.2, "CCSD(T)": 6116.1, "ZBL": 6945.0, "Kr–C": 5919.4, "Molière": 7482.9}, {"distance_Å": 0.5, "r²SCAN": 4398.0, "LDA": 4382.6, "PBE0": 4395.8, "ωB97M-V": 4399.5, "Hartree–Fock": 4411.1, "MP2": 4405.9, "CCSD(T)": 4406.8, "ZBL": 4997.7, "Kr–C": 4201.9, "Molière": 5473.7}, {"distance_Å": 0.6, "r²SCAN": 2441.5, "LDA": 2428.7, "PBE0": 2440.8, "ωB97M-V": 2444.0, "Hartree–Fock": 2459.0, "MP2": 2452.4, "CCSD(T)": 2453.1, "ZBL": 2728.3, "Kr–C": 2233.1, "Molière": 3023.4}, {"distance_Å": 0.7, "r²SCAN": 1408.2, "LDA": 1398.0, "PBE0": 1408.7, "ωB97M-V": 1411.0, "Hartree–Fock": 1426.9, "MP2": 1418.1, "CCSD(T)": 1419.8, "ZBL": 1570.4, "Kr–C": 1251.4, "Molière": 1720.6}, {"distance_Å": 0.8, "r²SCAN": 838.8, "LDA": 830.7, "PBE0": 839.4, "ωB97M-V": 841.1, "Hartree–Fock": 853.9, "MP2": 845.7, "CCSD(T)": 847.8, "ZBL": 940.5, "Kr–C": 728.0, "Molière": 1000.1}, {"distance_Å": 0.9, "r²SCAN": 520.0, "LDA": 513.3, "PBE0": 520.5, "ωB97M-V": 521.8, "Hartree–Fock": 532.8, "MP2": 525.7, "CCSD(T)": 527.3, "ZBL": 581.5, "Kr–C": 434.9, "Molière": 590.6}, {"distance_Å": 1.0, "r²SCAN": 329.2, "LDA": 323.4, "PBE0": 329.7, "ωB97M-V": 331.0, "Hartree–Fock": 341.1, "MP2": 334.0, "CCSD(T)": 335.6, "ZBL": 369.4, "Kr–C": 264.9, "Molière": 353.1}, {"distance_Å": 1.1, "r²SCAN": 210.1, "LDA": 205.3, "PBE0": 210.5, "ωB97M-V": 211.5, "Hartree–Fock": 220.2, "MP2": 213.1, "CCSD(T)": 214.7, "ZBL": 240.2, "Kr–C": 163.7, "Molière": 213.3}, {"distance_Å": 1.2, "r²SCAN": 135.6, "LDA": 131.6, "PBE0": 135.9, "ωB97M-V": 136.8, "Hartree–Fock": 144.1, "MP2": 137.6, "CCSD(T)": 139.0, "ZBL": 159.6, "Kr–C": 102.3, "Molière": 129.9}, {"distance_Å": 1.3, "r²SCAN": 87.61, "LDA": 84.13, "PBE0": 87.86, "ωB97M-V": 88.7, "Hartree–Fock": 95.29, "MP2": 88.88, "CCSD(T)": 90.27, "ZBL": 108.2, "Kr–C": 64.48, "Molière": 79.67}, {"distance_Å": 1.4, "r²SCAN": 56.4, "LDA": 53.4, "PBE0": 56.61, "ωB97M-V": 57.35, "Hartree–Fock": 63.19, "MP2": 57.1, "CCSD(T)": 58.41, "ZBL": 74.57, "Kr–C": 40.92, "Molière": 49.16}, {"distance_Å": 1.5, "r²SCAN": 36.22, "LDA": 33.58, "PBE0": 36.41, "ωB97M-V": 37.07, "Hartree–Fock": 42.17, "MP2": 36.52, "CCSD(T)": 37.77, "ZBL": 52.23, "Kr–C": 26.12, "Molière": 30.48}, {"distance_Å": 1.6, "r²SCAN": 22.78, "LDA": 20.53, "PBE0": 22.91, "ωB97M-V": 23.44, "Hartree–Fock": 28.17, "MP2": 22.89, "CCSD(T)": 24.01, "ZBL": 37.1, "Kr–C": 16.76, "Molière": 18.99}, {"distance_Å": 1.8, "r²SCAN": 8.145, "LDA": 6.283, "PBE0": 8.275, "ωB97M-V": 8.722, "Hartree–Fock": 12.99, "MP2": 7.945, "CCSD(T)": 8.977, "ZBL": 19.4, "Kr–C": 6.977, "Molière": 7.45}, {"distance_Å": 2.0, "r²SCAN": 2.297, "LDA": 0.692, "PBE0": 2.435, "ωB97M-V": 2.785, "Hartree–Fock": 6.491, "MP2": 2.077, "CCSD(T)": 2.86, "ZBL": 10.54, "Kr–C": 2.943, "Molière": 2.96}, {"distance_Å": 2.2, "r²SCAN": 0.305, "LDA": -1.079, "PBE0": 0.318, "ωB97M-V": 0.591, "Hartree–Fock": 3.453, "MP2": 0.418, "CCSD(T)": 0.75, "ZBL": 5.89, "Kr–C": 1.254, "Molière": 1.188}, {"distance_Å": 2.4, "r²SCAN": -0.804, "LDA": -1.948, "PBE0": -0.71, "ωB97M-V": -0.481, "Hartree–Fock": 2.02, "MP2": -0.495, "CCSD(T)": -0.381, "ZBL": 3.361, "Kr–C": 0.539, "Molière": 0.481}, {"distance_Å": 2.6, "r²SCAN": -1.364, "LDA": -2.215, "PBE0": -1.191, "ωB97M-V": -0.997, "Hartree–Fock": 1.227, "MP2": -0.971, "CCSD(T)": -0.934, "ZBL": 1.948, "Kr–C": 0.233, "Molière": 0.196}], "closest_approach": {"about": "The turning point of a head-on collision with that energy in the centre-of-mass frame, by interpolating each method's energies.", "values": [{"energy_eV": 1, "distance_Å": {"r²SCAN": 2.112, "LDA": 1.98, "PBE0": 2.116, "ωB97M-V": 2.149, "MP2": 2.111, "CCSD(T)": 2.168, "ZBL": 2.85, "Kr–C": 2.253, "Molière": 2.238}, "formulas'_errors_in_%_of_r²SCAN's_distance": {"ZBL": 34.9, "Kr–C": 6.7, "Molière": 5.9}, "of_the_methods_but_Hartree–Fock": {"spread_in_%_of_r²SCAN's_distance": 8.9, "against_ZBL": "all stop the atoms closer together"}}, {"energy_eV": 3, "distance_Å": {"r²SCAN": 1.96, "LDA": 1.891, "PBE0": 1.968, "ωB97M-V": 1.988, "Hartree–Fock": 2.25, "MP2": 1.946, "CCSD(T)": 1.992, "ZBL": 2.441, "Kr–C": 1.996, "Molière": 1.997}, "formulas'_errors_in_%_of_r²SCAN's_distance": {"ZBL": 24.5, "Kr–C": 1.8, "Molière": 1.9}, "of_the_methods_but_Hartree–Fock": {"spread_in_%_of_r²SCAN's_distance": 5.1, "against_ZBL": "all stop the atoms closer together"}}, {"energy_eV": 10, "distance_Å": {"r²SCAN": 1.762, "LDA": 1.727, "PBE0": 1.764, "ωB97M-V": 1.773, "Hartree–Fock": 1.873, "MP2": 1.759, "CCSD(T)": 1.779, "ZBL": 2.018, "Kr–C": 1.717, "Molière": 1.737}, "formulas'_errors_in_%_of_r²SCAN's_distance": {"ZBL": 14.5, "Kr–C": -2.5, "Molière": -1.4}, "of_the_methods_but_Hartree–Fock": {"spread_in_%_of_r²SCAN's_distance": 2.9, "against_ZBL": "all stop the atoms closer together"}}, {"energy_eV": 30, "distance_Å": {"r²SCAN": 1.541, "LDA": 1.524, "PBE0": 1.543, "ωB97M-V": 1.547, "Hartree–Fock": 1.584, "MP2": 1.543, "CCSD(T)": 1.552, "ZBL": 1.664, "Kr–C": 1.469, "Molière": 1.503}, "formulas'_errors_in_%_of_r²SCAN's_distance": {"ZBL": 8.0, "Kr–C": -4.7, "Molière": -2.5}, "of_the_methods_but_Hartree–Fock": {"spread_in_%_of_r²SCAN's_distance": 1.8, "against_ZBL": "all stop the atoms closer together"}}, {"energy_eV": 100, "distance_Å": {"r²SCAN": 1.27, "LDA": 1.262, "PBE0": 1.27, "ωB97M-V": 1.272, "Hartree–Fock": 1.288, "MP2": 1.273, "CCSD(T)": 1.276, "ZBL": 1.321, "Kr–C": 1.205, "Molière": 1.253}, "formulas'_errors_in_%_of_r²SCAN's_distance": {"ZBL": 4.0, "Kr–C": -5.1, "Molière": -1.3}, "of_the_methods_but_Hartree–Fock": {"spread_in_%_of_r²SCAN's_distance": 1.2, "against_ZBL": "all stop the atoms closer together"}}, {"energy_eV": 300, "distance_Å": {"r²SCAN": 1.021, "LDA": 1.016, "PBE0": 1.021, "ωB97M-V": 1.022, "Hartree–Fock": 1.029, "MP2": 1.024, "CCSD(T)": 1.025, "ZBL": 1.048, "Kr–C": 0.975, "Molière": 1.032}, "formulas'_errors_in_%_of_r²SCAN's_distance": {"ZBL": 2.7, "Kr–C": -4.5, "Molière": 1.1}, "of_the_methods_but_Hartree–Fock": {"spread_in_%_of_r²SCAN's_distance": 0.8, "against_ZBL": "all stop the atoms closer together"}}, {"energy_eV": 1000, "distance_Å": {"r²SCAN": 0.765, "LDA": 0.764, "PBE0": 0.765, "ωB97M-V": 0.766, "Hartree–Fock": 0.768, "MP2": 0.767, "CCSD(T)": 0.767, "ZBL": 0.788, "Kr–C": 0.741, "Molière": 0.8}, "formulas'_errors_in_%_of_r²SCAN's_distance": {"ZBL": 2.9, "Kr–C": -3.2, "Molière": 4.5}, "of_the_methods_but_Hartree–Fock": {"spread_in_%_of_r²SCAN's_distance": 0.5, "against_ZBL": "all stop the atoms closer together"}}, {"energy_eV": 3000, "distance_Å": {"r²SCAN": 0.564, "LDA": 0.563, "PBE0": 0.564, "ωB97M-V": 0.564, "Hartree–Fock": 0.565, "MP2": 0.564, "CCSD(T)": 0.564, "ZBL": 0.584, "Kr–C": 0.552, "Molière": 0.601}, "formulas'_errors_in_%_of_r²SCAN's_distance": {"ZBL": 3.5, "Kr–C": -2.1, "Molière": 6.7}, "of_the_methods_but_Hartree–Fock": {"spread_in_%_of_r²SCAN's_distance": 0.3, "against_ZBL": "all stop the atoms closer together"}}]}, "momentum_transfer_cross_section": {"about": "The classical scattering integral of 1 − cos θ over the impact area, at that energy in the centre-of-mass frame, by our own quadrature. A calculated curve counts only where it's positive, so the pair's attraction is left out. The nuclear stopping is the energy that the moving atom loses to one at rest, integrated over the impact area, and so is that area times half its loss in a head-on collision. It's for the elements' mean masses, and leaves out electronic stopping.", "values": [{"energy_eV": 100, "area_Å²": {"r²SCAN": 5.74, "LDA": 5.66, "PBE0": 5.74, "ωB97M-V": 5.76, "MP2": 5.76, "CCSD(T)": 5.79, "ZBL": 6.27, "Kr–C": 5.13, "Molière": 5.49}, "formulas'_errors_in_%_of_r²SCAN's_area": {"ZBL": 9.4, "Kr–C": -10.6, "Molière": -4.4}, "nuclear_stopping": {"Cs on Os": {"energy_in_the_laboratory_eV": 170, "eV_Å²": {"r²SCAN": 472.0, "ZBL": 516.0}}, "Os on Cs": {"energy_in_the_laboratory_eV": 243, "eV_Å²": {"r²SCAN": 675.0, "ZBL": 739.0}}}}, {"energy_eV": 300, "area_Å²": {"r²SCAN": 3.81, "LDA": 3.78, "PBE0": 3.81, "ωB97M-V": 3.82, "MP2": 3.83, "CCSD(T)": 3.84, "ZBL": 4.01, "Kr–C": 3.44, "Molière": 3.8}, "formulas'_errors_in_%_of_r²SCAN's_area": {"ZBL": 5.3, "Kr–C": -9.8, "Molière": -0.2}, "nuclear_stopping": {"Cs on Os": {"energy_in_the_laboratory_eV": 510, "eV_Å²": {"r²SCAN": 940.0, "ZBL": 990.0}}, "Os on Cs": {"energy_in_the_laboratory_eV": 729, "eV_Å²": {"r²SCAN": 1350.0, "ZBL": 1420.0}}}}, {"energy_eV": 1000, "area_Å²": {"r²SCAN": 2.22, "LDA": 2.21, "PBE0": 2.22, "ωB97M-V": 2.22, "MP2": 2.23, "CCSD(T)": 2.23, "ZBL": 2.33, "Kr–C": 2.05, "Molière": 2.36}, "formulas'_errors_in_%_of_r²SCAN's_area": {"ZBL": 5.1, "Kr–C": -7.4, "Molière": 6.6}, "nuclear_stopping": {"Cs on Os": {"energy_in_the_laboratory_eV": 1699, "eV_Å²": {"r²SCAN": 1820.0, "ZBL": 1920.0}}, "Os on Cs": {"energy_in_the_laboratory_eV": 2431, "eV_Å²": {"r²SCAN": 2610.0, "ZBL": 2740.0}}}}, {"energy_eV": 3000, "area_Å²": {"r²SCAN": 1.25, "LDA": 1.24, "PBE0": 1.25, "ωB97M-V": 1.25, "MP2": 1.25, "CCSD(T)": 1.25, "ZBL": 1.32, "Kr–C": 1.18, "Molière": 1.4}, "formulas'_errors_in_%_of_r²SCAN's_area": {"ZBL": 6.1, "Kr–C": -5.4, "Molière": 12.0}, "nuclear_stopping": {"Cs on Os": {"energy_in_the_laboratory_eV": 5096, "eV_Å²": {"r²SCAN": 3080.0, "ZBL": 3260.0}}, "Os on Cs": {"energy_in_the_laboratory_eV": 7294, "eV_Å²": {"r²SCAN": 4400.0, "ZBL": 4670.0}}}}]}, "electronic_states": {"about": "In r²SCAN. The screening is the energy as a share of the bare nuclei's repulsion. The spin is the excess of electrons with one spin over those with the other, or 2S. Where S² is well over S(S + 1), the determinant mixes several spin states, and its spin needn't be the true ground state's. Other methods' spins are given where their lowest configuration's differs. A dipole is positive if the second atom's end is. The next configuration's energy is over the lowest's, and is given only where one that was run lies within 1 eV. It has to differ in its numbers of σ, π, δ or φ electrons, or of doubly filled orbitals.", "values": [{"distance_Å": 0.4, "screening": 0.0584, "electrons": "46 σ, 53 π, 24 δ, 8 φ", "spin": 1, "S²": 0.77, "highest_filled_level_eV": -3.76, "dipole_D": -1.71, "next_configuration_eV": 0.67, "starts_tried": 11}, {"distance_Å": 0.45, "screening": 0.0457, "electrons": "46 σ, 53 π, 24 δ, 8 φ", "spin": 1, "S²": 0.76, "highest_filled_level_eV": -2.77, "dipole_D": -2.72, "starts_tried": 10}, {"distance_Å": 0.5, "screening": 0.0365, "electrons": "46 σ, 53 π, 24 δ, 8 φ", "spin": 1, "S²": 0.76, "highest_filled_level_eV": -2.55, "dipole_D": -3.13, "next_configuration_eV": 0.96, "starts_tried": 12}, {"distance_Å": 0.6, "screening": 0.0243, "electrons": "46 σ, 53 π, 24 δ, 8 φ", "spin": 1, "S²": 0.77, "highest_filled_level_eV": -2.6, "dipole_D": -3.78, "next_configuration_eV": 0.39, "starts_tried": 30}, {"distance_Å": 0.7, "screening": 0.0164, "electrons": "46 σ, 56 π, 24 δ, 5 φ", "spin": 1, "S²": 0.75, "highest_filled_level_eV": -3.94, "dipole_D": -5.19, "next_configuration_eV": 0.75, "starts_tried": 18}, {"distance_Å": 0.8, "screening": 0.0111, "electrons": "46 σ, 56 π, 25 δ, 4 φ", "spin": 1, "S²": 0.76, "highest_filled_level_eV": -1.79, "dipole_D": -3.68, "next_configuration_eV": 0.46, "starts_tried": 11}, {"distance_Å": 0.9, "screening": 0.00778, "electrons": "47 σ, 56 π, 24 δ, 4 φ", "spin": 1, "S²": 0.75, "highest_filled_level_eV": -2.12, "dipole_D": 3.34, "next_configuration_eV": 0.92, "starts_tried": 9}, {"distance_Å": 1.0, "screening": 0.00547, "electrons": "47 σ, 56 π, 24 δ, 4 φ", "spin": 1, "S²": 0.75, "highest_filled_level_eV": -2.66, "dipole_D": -0.64, "starts_tried": 8}, {"distance_Å": 1.1, "screening": 0.00384, "electrons": "47 σ, 56 π, 24 δ, 4 φ", "spin": 1, "S²": 0.75, "highest_filled_level_eV": -4.16, "dipole_D": -1.92, "starts_tried": 6}, {"distance_Å": 1.2, "screening": 0.0027, "electrons": "47 σ, 56 π, 24 δ, 4 φ", "spin": 1, "S²": 0.75, "highest_filled_level_eV": -5.47, "dipole_D": -1.2, "next_configuration_eV": 0.77, "starts_tried": 8}, {"distance_Å": 1.3, "screening": 0.00189, "electrons": "48 σ, 55 π, 24 δ, 4 φ", "spin": 1, "S²": 0.75, "highest_filled_level_eV": -4.87, "dipole_D": -0.54, "starts_tried": 10}, {"distance_Å": 1.4, "screening": 0.00131, "electrons": "48 σ, 55 π, 24 δ, 4 φ", "spin": 1, "S²": 0.76, "highest_filled_level_eV": -4.67, "dipole_D": -0.42, "next_configuration_eV": 0.81, "starts_tried": 13}, {"distance_Å": 1.5, "screening": 0.000903, "electrons": "48 σ, 55 π, 24 δ, 4 φ", "spin": 1, "S²": 0.76, "highest_filled_level_eV": -4.56, "dipole_D": -0.49, "next_configuration_eV": 0.17, "starts_tried": 16}, {"distance_Å": 1.6, "screening": 0.000606, "electrons": "48 σ, 56 π, 23 δ, 4 φ", "spin": 1, "S²": 0.75, "highest_filled_level_eV": -4.67, "dipole_D": -0.13, "next_configuration_eV": 0.32, "starts_tried": 13}, {"distance_Å": 1.8, "screening": 0.000244, "electrons": "48 σ, 56 π, 23 δ, 4 φ", "spin": 1, "S²": 0.75, "highest_filled_level_eV": -4.1, "dipole_D": -1.05, "starts_tried": 16}, {"distance_Å": 2.0, "screening": 7.63e-05, "electrons": "48 σ, 56 π, 23 δ, 4 φ", "spin": 1, "S²": 0.76, "highest_filled_level_eV": -3.49, "dipole_D": -2.42, "spin_in_other_methods": {"Hartree–Fock": 3}, "next_configuration_eV": 0.78, "starts_tried": 15}, {"distance_Å": 2.2, "screening": 1.12e-05, "electrons": "49 σ, 56 π, 22 δ, 4 φ", "spin": 3, "S²": 3.81, "highest_filled_level_eV": -3.8, "dipole_D": -5.45, "next_configuration_eV": 0.06, "starts_tried": 23}, {"distance_Å": 2.4, "screening": -3.2e-05, "electrons": "49 σ, 56 π, 22 δ, 4 φ", "spin": 3, "S²": 3.81, "highest_filled_level_eV": -3.76, "dipole_D": -6.33, "next_configuration_eV": 0.21, "starts_tried": 23}, {"distance_Å": 2.6, "screening": -5.89e-05, "electrons": "49 σ, 56 π, 22 δ, 4 φ", "spin": 3, "S²": 3.79, "highest_filled_level_eV": -3.66, "dipole_D": -6.96, "next_configuration_eV": 0.22, "starts_tried": 20}]}, "convergence_with_the_basis": [{"distance_Å": 0.6, "r²SCAN_eV": {"double_zeta": 2486.7, "triple_zeta": 2441.5, "quadruple_zeta": 2428.7}, "triple_over_quadruple_in_%": 0.5}, {"distance_Å": 1.0, "r²SCAN_eV": {"double_zeta": 337.0, "triple_zeta": 329.2, "quadruple_zeta": 326.7}, "triple_over_quadruple_in_%": 0.8}, {"distance_Å": 1.5, "r²SCAN_eV": {"double_zeta": 37.27, "triple_zeta": 36.22, "quadruple_zeta": 35.85}, "triple_over_quadruple_in_%": 1.0}, {"distance_Å": 2.0, "r²SCAN_eV": {"double_zeta": 2.556, "triple_zeta": 2.297, "quadruple_zeta": 2.22}, "triple_over_quadruple_in_%": 3.5}], "against_VASP": {"about": "How close VASP's PAW files can come. These are other runs than those above: r²SCAN without spin and with Fermi smearing of 0.3 eV, for the pair and its atoms, so that both codes treat spin and occupations alike. The values are free energies. VASP had its PBE-made files, a cubic box of 11 Å and the stated cutoff. Its error is against PySCF with all electrons, and includes those of its frozen cores, its overlapping spheres, its cutoff and its box, and that of PySCF's basis. The box's reached 3.5% in tests with Cs, at 3 eV. VASP's error is given as a percentage only where the all-electron repulsion is over 3 eV. A null is a run that didn't converge or finish, as VASP's may not where its spheres overlap far.", "values": [{"distance_Å": 1.1, "all_electrons_eV": 208.6, "VASP_eV": {"Cs_sv and Os at 400 eV": 159.7, "Cs_sv and Os_pv at 400 eV": 201.9, "Cs_sv_GW and Os_sv_GW at 900 eV": 233.1}, "error_in_%": {"Cs_sv and Os at 400 eV": -23.4, "Cs_sv and Os_pv at 400 eV": -3.2, "Cs_sv_GW and Os_sv_GW at 900 eV": 11.7}}, {"distance_Å": 1.2, "all_electrons_eV": 134.0, "VASP_eV": {"Cs_sv and Os at 400 eV": 115.7, "Cs_sv and Os_pv at 400 eV": 138.9, "Cs_sv_GW and Os_sv_GW at 900 eV": 160.7}, "error_in_%": {"Cs_sv and Os at 400 eV": -13.6, "Cs_sv and Os_pv at 400 eV": 3.6, "Cs_sv_GW and Os_sv_GW at 900 eV": 19.9}}, {"distance_Å": 1.3, "all_electrons_eV": 85.7, "VASP_eV": {"Cs_sv and Os at 400 eV": 82.4, "Cs_sv and Os_pv at 400 eV": 94.27, "Cs_sv_GW and Os_sv_GW at 900 eV": 107.4}, "error_in_%": {"Cs_sv and Os at 400 eV": -3.9, "Cs_sv and Os_pv at 400 eV": 10.0, "Cs_sv_GW and Os_sv_GW at 900 eV": 25.4}}, {"distance_Å": 1.4, "all_electrons_eV": 54.48, "VASP_eV": {"Cs_sv and Os at 400 eV": 57.34, "Cs_sv and Os_pv at 400 eV": 62.9, "Cs_sv_GW and Os_sv_GW at 900 eV": 69.0}, "error_in_%": {"Cs_sv and Os at 400 eV": 5.2, "Cs_sv and Os_pv at 400 eV": 15.5, "Cs_sv_GW and Os_sv_GW at 900 eV": 26.7}}, {"distance_Å": 1.5, "all_electrons_eV": 34.22, "VASP_eV": {"Cs_sv and Os at 400 eV": 38.71, "Cs_sv and Os_pv at 400 eV": 40.98, "Cs_sv_GW and Os_sv_GW at 900 eV": 42.54}, "error_in_%": {"Cs_sv and Os at 400 eV": 13.1, "Cs_sv and Os_pv at 400 eV": 19.7, "Cs_sv_GW and Os_sv_GW at 900 eV": 24.3}}, {"distance_Å": 1.6, "all_electrons_eV": 20.92, "VASP_eV": {"Cs_sv and Os at 400 eV": 25.11, "Cs_sv and Os_pv at 400 eV": 25.81, "Cs_sv_GW and Os_sv_GW at 900 eV": 25.19}, "error_in_%": {"Cs_sv and Os at 400 eV": 20.0, "Cs_sv and Os_pv at 400 eV": 23.3, "Cs_sv_GW and Os_sv_GW at 900 eV": 20.4}}, {"distance_Å": 1.8, "all_electrons_eV": 6.518, "VASP_eV": {"Cs_sv and Os at 400 eV": 8.899, "Cs_sv and Os_pv at 400 eV": 8.752, "Cs_sv_GW and Os_sv_GW at 900 eV": 7.565}, "error_in_%": {"Cs_sv and Os at 400 eV": 36.5, "Cs_sv and Os_pv at 400 eV": 34.3, "Cs_sv_GW and Os_sv_GW at 900 eV": 16.1}}, {"distance_Å": 2.0, "all_electrons_eV": 0.698, "VASP_eV": {"Cs_sv and Os at 400 eV": 1.862, "Cs_sv and Os_pv at 400 eV": 1.744, "Cs_sv_GW and Os_sv_GW at 900 eV": 1.074}}, {"distance_Å": 2.2, "all_electrons_eV": -1.336, "VASP_eV": {"Cs_sv and Os at 400 eV": -0.746, "Cs_sv and Os_pv at 400 eV": -0.788, "Cs_sv_GW and Os_sv_GW at 900 eV": -1.178}}, {"distance_Å": 2.4, "all_electrons_eV": -1.93, "VASP_eV": {"Cs_sv and Os at 400 eV": -1.613, "Cs_sv and Os_pv at 400 eV": -1.611, "Cs_sv_GW and Os_sv_GW at 900 eV": -1.832}}]}, "notes_on_the_results": {"doubts": ["At 1 Å a coupled-cluster amplitude is over 0.25, so one determinant describes the pair poorly, and MP2 and CCSD(T) are less sure there."]}, "run_times": ["a free atom's levels in PySCF, in r²SCAN and then Hartree–Fock, to choose its frozen core, 2 runs (1 atoms): 6 to 20 s each on 16 vCPUs (AMD EPYC).", "all-electron runs of a free atom in PySCF: a search of its configurations in r²SCAN, and then LDA, PBE0, ωB97M-V, Hartree–Fock, MP2 and CCSD(T), 2 runs (1 atoms): 43 to 340 s each on 16 vCPUs (AMD EPYC, Intel Xeon).", "all-electron runs of the pair at each distance in PySCF: a search of its configurations in r²SCAN, and then LDA, PBE0, ωB97M-V, Hartree–Fock, MP2 and CCSD(T) (2 atoms): 6,827 s on 32 vCPUs (AMD EPYC).", "a search of the pair's configurations, in all-electron Hartree–Fock in PySCF (2 atoms): 2,765 s on 32 vCPUs (AMD EPYC).", "all-electron runs of a free atom in PySCF, from each high-spin filling of its s and d orbitals: r²SCAN, LDA, PBE0, ωB97M-V, Hartree–Fock, MP2 and CCSD(T) (1 atoms): 631 s on 16 vCPUs (AMD EPYC).", "all-electron r²SCAN single points without spin in PySCF, of the pair and its atoms (2 atoms): 440 s on 16 vCPUs (AMD EPYC)."]}